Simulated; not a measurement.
{"step": "Ru(C2H5)Cp(CO)2* → Ru(cyclo[CCHCHCHCH])(C2H5)(CO)2* + H*", "covered_by": "CO*, 15 in the cell, or 8.9 a nm²", "abbreviations": {"Cp": "cyclopentadienyl, C5H5"}, "face": "Ru(10-15)", "about": "Part of a network of reactions for the thermal atomic layer deposition of Ru on itself. The slab was cut from the crystal at rev-vdW-DF2's lattice (a = 2.711, c = 4.276 Å), and is 7.2 Å thick, with its lowest 50% of atoms held. It has narrow (0001) terraces, between steps of both close-packed sorts. In rev-vdW-DF2's tests of this slab with Cl, CO and an adatom, a finer k-mesh than the energies' moved an energy of adsorption by up to 0.01 eV (0.6%), a wider cell (where the site was the same) by 0.01 eV (0.6%), and more held layers by 0.13 eV (7.0%), where the percentages are of those energies' mean size.", "method": "Plane-wave PAW DFT in our DFT code. rev-vdW-DF2 made the structures and vibrations, from starts that learned potentials proposed, and r²SCAN+rVV10, optB88-vdW and RPBE are single points on those structures. optB88-vdW is close kin to rev-vdW-DF2, so their agreement shows little. RPBE has no dispersion, so it binds large fragments too weakly, to the slab and to each other. A star marks what is adsorbed. Energies are electronic, with no zero-point energy unless they say so. PET-MAD ran with D3 dispersion. The slab is Ru100, with its lowest 50 atoms held, in a cell of 1.69 nm² by 25 Å, with a dipole correction. Its k-mesh is 2×2 shifted for structures and 2×2 shifted for energies, which are extrapolated from a Gaussian smearing of 0.2 eV. Each energy had a search for lower electronic states. rev-vdW-DF2's also tested for a magnet, and the other methods have spin only where it found one. In a bond or a structure the slab's atoms are marked (s) and the layer's (l), and z is from the slab's highest atom under the layer alone. Atoms count as bonded within 1.22 times the sum of their covalent radii plus 0.1 Å, and hollows of different stacking aren't told apart. Wavenumbers are with the slab held still, so by the reduced mass the stretch of a bond to one of its atoms is too low, by up to about half where that atom is much the lighter. The layer is held still too, so the stretch of a heavy atom's bond to one of its light atoms can be several times too low. The layer's copies are spectators, and whatever the equation names is added to them. Every structure has that same count, which stay whole on the slab but are arranged anew, and its energy is taken against the layer alone, as its own search arranged it, which needn't be the lowest way. What is added can squeeze the spectators into the rest of a small cell, which can cost more than on a wide face at this coverage. Only a metal atom that is added, bare or in a complex, may bond to spectators, and not if one of its ligands is their like. Any other bond to one counts as another species, and so as another step. Whether such a layer would form, or last at a process's temperature, isn't tested here. Each reactant and product is at its lowest found, in a cell of its own with the whole layer. But Ru(C2H5)Cp(CO)2* was sought by landing the free molecule, so a lower form may lie behind a barrier. A path may pass through such a form, and the values still count from the given one.", "the_layer_alone_in_rev-vdW-DF2": {"copies_by_their_bonds": {"C to 2 Ru": 7, "C to 1 Ru": 3, "C to 3 Ru": 3, "C to 4 Ru; O to 1 Ru": 1, "C to 3 Ru; O to 1 Ru": 1}}, "search": "The learned potential PET-MAD began 18 scans and 40 guesses with the bonds half made, tried tops in 64 further arrangements of the spectators, and refined the lowest. Another search began from a low pose of Ru(C2H5)Cp(CO)2* that DFT had relaxed, and DFT also tried pulling that apart. DFT tried only the lowest few paths, and a lower one may exist. Moves between sites, of the spectators too, are taken to be faster than the step.", "known_errors": ["Against 15 barriers of small molecules on Ru, Rh, Ir and NiAl, derived from measurements (three are those of functionals that match molecular beams, one of them RPBE), the mean absolute error was 0.41 eV (46% of the mean size) in rev-vdW-DF2, 0.50 (55%) in r²SCAN+rVV10, 0.35 (39%) in optB88-vdW and 0.16 (18%) in RPBE. On average rev-vdW-DF2 put the 7 from the gas 0.56 eV (77%) too low, the 5 splittings on the surface 0.29 eV (31%) too low and the 3 recombinations 0.28 eV (22%) too high. In rev-vdW-DF2, 29 differences between them of over 0.2 eV (0.87 on average) were 58% off, and 86% had the right sign. So rev-vdW-DF2 missed our pass mark (0.2 eV and 25%, with differences under 50% off and 85% right in sign). RPBE met it. Trends between faces are barely tested. No measured case had a halogen, a precursor or a large ligand, or was on Mo or a silicide.", "In all 26 whole reactions that were checked against tabulated enthalpies (of metal halides, carbonyls and RuO₄), all four methods put the way from the gaseous precursor to the film too far uphill, by a mean 1.6 to 1.9 eV a molecule (47% to 57% of the mean size). Their spread doesn't show this error, and how it's shared among the steps is unknown.", "That check is of clean faces. Among spectators only two values were checked, water's binding among O on Ru and CO's barrier to burning among O on Rh (with 0.44 of a layer, against the measured 0.5), and the mean absolute error was 0.18 eV (20% of the mean size) in rev-vdW-DF2, 0.33 (37%) in r²SCAN+rVV10, 0.18 (21%) in optB88-vdW and 0.27 (30%) in RPBE. These are too few for a pass.", "A lower arrangement may exist. A fragment that is no step's reactant has seldom had such a start.", "Of 161 random states and tops on covered faces, a search twice as long from another seed found one lower by over 0.1 eV for 29 (18%), by 1.12 eV at most, and only a higher one for 25. It found one for 1 of the 2 that had none.", "In 14 random cases with no spin in the narrower cells, VASP's r²SCAN+rVV10 gave the saddles' heights over their two ends within 0.008 eV of this program's on average (1.0% of their mean size), and 0.04 eV at worst."], "outcome": "The top is a saddle that was converged on DFT's forces, with a negative curvature along its mode. DFT relaxations from its two sides gave the structures before and after it. Those could stop at 0.05 eV/Å, so either may be a shelf and no true minimum.", "top_above_the_reactants_eV": {"covered": {"r²SCAN+rVV10": 1.35, "optB88-vdW": 1.46, "RPBE": 1.65}}, "top_above_the_free_molecule_eV": {"covered": {"r²SCAN+rVV10": -2.02, "optB88-vdW": -0.94, "RPBE": 3.24, "signs": "differ, but only by RPBE's"}, "clean": {"rev-vdW-DF2": -3.14, "r²SCAN+rVV10": -3.68, "optB88-vdW": -2.9, "RPBE": -0.31}}, "rise_of_the_top_from_the_clean_face_eV": {"r²SCAN+rVV10": 1.66, "optB88-vdW": 1.96, "RPBE": 3.55, "signs": "agree"}, "rates": {"about": "By transition-state theory, at kT/h over the highest in free energy of the top and the two sides, with no tunnelling, diffusion or count of equivalent paths. Where two fragments meet, a constant is per site, and is to be multiplied by both coverages. The adsorbate's atoms vibrate harmonically on a rigid slab, with imaginary modes and those under 50 cm⁻¹ raised to that, which understates the entropy of what is loosely bound. They leave out the layer's own vibrations and the entropy of its arrangements. The products apart have no energy here, so no rise to them is counted.", "°C": [200, 300, 400], "forward": {"rev-vdW-DF2_zero_point_change_to_the_top_eV": -0.14, "rev-vdW-DF2_prefactor_over_the_top_at_300_°C_per_s": "3.4e+12", "log10_rate_constant_per_s": {"rev-vdW-DF2": [-1.5, 1.0, 2.8], "r²SCAN+rVV10": [-0.3, 2.0, 3.6], "optB88-vdW": [-1.6, 0.9, 2.7], "RPBE": [-3.5, -0.7, 1.3], "range": [3.2, 2.7, 2.3], "range_without_RPBE": [1.3, 1.1, 0.9]}}, "from_the_gas": {"about": "Of an ideal gas that is trapped at every collision, and then either leaves or takes this step, on 15 sites a nm². It assumes a free way to where the path begins, which may be a ready hole in the layer, so the real chance may be orders of magnitude lower.", "collisions_per_site_and_s_at_10_Pa": [5100.0, 4600.0, 4300.0], "log10_chance_per_collision_if_the_way_in_is_free": {"rev-vdW-DF2": [0.0, 0.0, 0.0], "r²SCAN+rVV10": [0.0, 0.0, 0.0], "optB88-vdW": [0.0, -0.1, -0.5], "RPBE": [-41.7, -35.8, -31.6], "range": [41.7, 35.8, 31.6], "range_without_RPBE": [0.0, 0.1, 0.5]}}}, "in_rev-vdW-DF2": {"apart": {"Ru(C2H5)Cp(CO)2*": "Ru to 3 Ru; C to 3 Ru; O to 1 Ru (×2); C to 2 Ru"}, "along_the_path": {"before": {"eV_against_the_top_on_the_structures_mesh": -0.42, "parting_C9–H10_Å": 1.11, "bonded": "Ru to 3 Ru; C to 1 Ru (×3); O to 1 Ru (×2)"}, "top": {"eV_against_the_top_on_the_structures_mesh": 0.0, "parting_C9–H10_Å": 1.55, "bonded": "Ru to 3 Ru; C to 1 Ru (×3); H to 1 Ru; O to 1 Ru (×2)"}, "after": {"eV_against_the_top_on_the_structures_mesh": -0.25, "parting_C9–H10_Å": 2.48, "bonded": "Ru to 3 Ru; C to 1 Ru (×3); H to 2 Ru; O to 1 Ru (×2)"}}, "at_the_top": {"bonds_to_the_slab_Å": {"Ru1–Ru(s)": [2.71, 2.92, 3.06], "C9–Ru(s)": [2.09], "H10–Ru(s)": [1.77], "C19–Ru(s)": [2.04], "O20–Ru(s)": [2.27], "C21–Ru(s)": [2.01], "O22–Ru(s)": [2.22]}, "own_bonds_Å": {"Ru1–C2": 2.21, "C2–C5": 1.51, "Ru1–C9": 2.23, "Ru1–C11": 2.3, "Ru1–C13": 2.27, "C11–C13": 1.42, "Ru1–C15": 2.29, "C13–C15": 1.44, "Ru1–C17": 2.29, "C15–C17": 1.41, "Ru1–C19": 1.97, "Ru1–C21": 2.04}, "bader_charge_e": -0.39, "bader_charges_e": {"Ru1": 0.73, "C2": -0.11, "C5": 0.03, "C9": -0.26, "C11": -0.07, "C13": -0.09, "C15": -0.07, "C17": -0.08, "C19": 0.6, "O20": -1.08, "C21": 0.61, "O22": -1.11}, "work_function_eV": {"the_layer_alone": 6.63, "with_it": 5.6}, "wavenumbers_cm-1": "863i 86 95 105 119 150 153 180 188 195 198 252 267 282 296 303 320 329 353 400 419 427 444 469 475 543 562 610 635 706 812 818 837 849 909 927 958 971 997 1042 1050 1056 1118 1165 1173 1239 1279 1342 1355 1387 1408 1413 1419 1434 1455 1546 1579 2851 2962 2975 3030 3068 3142 3154 3164 3209", "to_the_nearest_spectators_Å": ["H18–O(l) 2.03", "H12–O(l) 2.11", "H10–C(l) 2.15"], "structure_Å": "Ru1 0.00 0.00 1.93; C2 0.67 1.63 3.27; H3 -0.02 1.57 4.12; H4 1.66 1.28 3.58; C5 0.74 3.05 2.77; H6 1.31 3.14 1.82; H7 -0.25 3.50 2.62; H8 1.28 3.67 3.50; C9 -0.33 -2.20 1.93; H10 -0.22 -3.47 1.05; C11 -1.42 -1.63 2.71; H12 -2.47 -1.67 2.46; C13 -0.86 -0.94 3.81; H14 -1.42 -0.37 4.55; C15 0.56 -1.17 3.81; H16 1.27 -0.80 4.54; C17 0.88 -1.98 2.70; H18 1.87 -2.30 2.43; C19 -1.41 1.30 1.49; O20 -2.12 2.22 1.87; C21 1.69 0.63 0.97; O22 2.74 1.04 1.39; Ru(s) 0.94 0.11 -0.83; Ru(s) -1.68 0.19 -0.20; Ru(s) -0.41 -2.19 -0.16; Ru(s) -2.88 2.58 -0.24; Ru(s) 4.28 1.87 0.02; O(l) 3.08 -1.88 0.85; O(l) -3.42 -2.38 0.72; C(l) 1.30 -4.85 1.66"}}, "notes": ["Ru(C2H5)Cp(CO)2* is bound differently on the clean face (Ru to 4 Ru; C to 1 Ru (×4); O to 1 Ru (×2); C to 3 Ru), so the two faces' values are of unlike states.", "In RPBE the reactant lies above the free molecule at this structure, so barriers and rates from that state mean little there."], "doubts": ["The barrier to getting through the layer from the gas has no estimate here, and may be what limits this step."], "run_times": ["a search for a fragment's layers with the learned potential PET-MAD (170 atoms): 7,143 s on 16 vCPUs (AMD EPYC).", "anneals by molecular dynamics, and relaxations with a learned potential, and not DFT (130 atoms): 87 s on one shared H100.", "relaxations with a learned potential, and not DFT (130 atoms): 2 s on one shared H100.", "rev-vdW-DF2 relaxation of a slab in our DFT code, 4 runs (130 atoms): 490 to 1,223 s each on 16 vCPUs (Intel Xeon).", "rev-vdW-DF2 single point on a slab in our DFT code, with a search for lower electronic states, 3 runs (130 to 152 atoms): 95 to 964 s each on 16 vCPUs (AMD EPYC, Intel Xeon).", "a search for a fragment's poses with the learned potential PET-MAD (122 atoms): 2,779 s on 16 vCPUs (AMD EPYC).", "a search for a step's saddles with the learned potential PET-MAD, 3 runs (122 to 152 atoms): 801 to 2,750 s each on 16 vCPUs (AMD EPYC, Intel Xeon).", "a search for a fragment's poses among spectators with the learned potential PET-MAD (152 atoms): 3,620 s on 16 vCPUs (Intel Xeon).", "rev-vdW-DF2 search for a saddle and its ends in our DFT code, with the learned potential PET-MAD choosing the steps, 3 runs (152 atoms): 2,278 to 5,160 s each on 16 vCPUs (AMD EPYC, AMD EPYC 9755).", "r²SCAN+rVV10 single point on a slab in our DFT code, with a search for lower electronic states, 2 runs (130 to 152 atoms): 406 to 508 s each on 16 vCPUs (Intel Xeon).", "optB88-vdW single point on a slab in our DFT code, with a search for lower electronic states, 2 runs (130 to 152 atoms): 94 to 179 s each on 16 vCPUs (AMD EPYC, Intel Xeon).", "RPBE single point on a slab in our DFT code, with a search for lower electronic states, 2 runs (130 to 152 atoms): 64 to 137 s each on 16 vCPUs (AMD EPYC, Intel Xeon).", "rev-vdW-DF2 force constants of an adsorbate by finite differences in our DFT code, 4 runs (152 atoms): 1,327 to 3,296 s each on 16 vCPUs (AMD EPYC, Intel Xeon)."]}